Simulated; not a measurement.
{"formula": "Nd3TiSb5", "space_group": "P6_3/mcm", "property": "orbital make-up of the electronic states", "method": {"name": "r²SCAN+rVV10, with Löwdin's projections of the states", "program": "our DFT code", "known_error": "In our tests on 61 crystals, our DFT code and VASP agreed within 0.05 eV on a centre and 1 point on a share nine times in ten, but another choice of orbitals often changes a share by 10 to 60% of itself, and typically moves a centre by 0.1 eV, or by 0.3 for an early metal's d and 0.7 for a metal's p."}, "notes": ["Our DFT code projects the states on free atoms' orbitals, made orthogonal by Löwdin's method, and our own script averages over energy, so counts and shares are approximate.", "A shell's centre is the mean energy of the middle 80% of its filled states, over all its element's atoms, and its marks are the means around their 10% and 90% points. Its count includes its share of the bonds, so a formally empty shell has one too.", "Energies are from the Fermi level, and states are counted down to −17 eV. A shell may have gaps between its marks, so its centre is a mean and needn't be a level. Weight in a distant band can pull a mark far out, and the centre too.", "Densities of states are of both spins, and are converged to about 5%, except beside narrow peaks and in dips. Those at the Fermi level are averaged over about 0.1 eV, so beside a steep edge they take in its tail.", "The rest of the states lies in shells that aren't named, such as most elements' outer s, or in no orbital, as between the atoms. Most metals' empty p shells aren't projected on, so their neighbours' counts and shares take in part of that weight.", "The d shell of Nd is wide enough to take in part of the neighbours' states, so its weight in the filled states and at the Fermi level can be too high.", "These states are calculated without spin–orbit coupling, which would split Sb 5p.", "The remaining notes are on the crystal's structure and ground state.", "Nd is calculated as trivalent, with its 4f electrons held in the core, so their moment and levels are left out. Its PAW file is pslibrary's, regenerated with an added f projector that was set by agreement with VASP.", "The ground state's values with spin–orbit coupling are our DFT code's without it, plus the changes that VASP finds in r²SCAN, since our DFT code can't add it with our PAW files that hold 4f electrons in the core."], "values": {"filled_shells": {"Nd 5d": {"electrons_per_atom": 2.2, "centre_eV": null, "lower_mark_eV": null, "upper_mark_eV": -0.9}, "Ti 3d": {"electrons_per_atom": 2.9, "centre_eV": -1.94, "lower_mark_eV": -4.8, "upper_mark_eV": -0.5}, "Sb 5s": {"electrons_per_atom": 1.6, "centre_eV": -9.42, "lower_mark_eV": -10.6, "upper_mark_eV": -6.3}, "Sb 5p": {"electrons_per_atom": 3.6, "centre_eV": -2.69, "lower_mark_eV": -4.6, "upper_mark_eV": -0.9}}, "states_at_the_fermi_level_per_eV_per_atom": 0.35, "mean_states_per_eV_per_atom_in_ranges_from_the_fermi_level": {"−1.5 to 0 eV": 0.53, "−0.3 to 0 eV": 0.29, "0 to 0.3 eV": 0.32, "0 to 1.5 eV": 0.65}, "shares_at_the_fermi_level_percent": {"Sb 5p": 50, "Nd 5d": 25, "Ti 3d": 20, "Sb 5s": 2, "the rest": 4}, "states_at_the_fermi_level_per_eV_per_atom_of_its_element": {"Nd 5d": 0.26, "Ti 3d": 0.62, "Sb 5s": 0.011, "Sb 5p": 0.31}}, "structure": {"cell": {"a": 9.427, "c": 6.205}, "sites": [["Nd", "6g", 0.3819, 0, 0.25], ["Ti", "2b", 0, 0, 0], ["Sb", "4d", "1/3", "2/3", 0], ["Sb", "6g", 0.7472, 0, 0.25]], "relaxed_in": "r²SCAN+rVV10", "starting_structure": "a measured one from the Crystallography Open Database"}, "ground_state": {"method": "r²SCAN+rVV10", "program": "our DFT code", "energy_above_hull_meV_per_atom": 30, "magnetic_order_without_4f_moments": "none"}, "notes_on_the_results": {"notes": ["Part of Nd 5d lies far down, among the s bands, which pull its lower mark down to −8.2 eV, and can pull its centre too, which comes out at −2.89 eV, so neither is given as a value.", "Within 1.5 eV of the Fermi level the density of states, per eV and atom and averaged over about 0.1 eV, is highest (1.17) at −1.40 eV. It stays above half of that from −2.03 to −1.23 eV, which reaches beyond those 1.5 eV. Within 1.5 eV of the Fermi level it is lowest (0.23) at +0.30 eV."]}, "run_times": {"this_property": ["Our DFT code, r²SCAN+rVV10 single point with density of states (18 atoms, 150 k-points, 704-point k-mesh for the density of states): 52 s on 16 vCPUs (AMD EPYC)."]}}